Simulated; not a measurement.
{"formula": "MnNi4Pt4", "space_group": "I4/mmm", "property": "Bader charges", "method": {"name": "r²SCAN, with Bader's analysis of the density", "program": "our DFT code", "known_error": "In our tests on over 100 crystals, our DFT code's and VASP's mean charges of an element differed by 0.01 e in the median, and by about 0.3 e at most, in perchlorates, where our DFT code's match a calculation with all the electrons."}, "notes": ["A Bader charge is not an oxidation state: in a salt it's usually smaller, and in an alloy it also counts how the atoms share the space.", "Our own script averages the atoms' charges, and gives any maximum of the density on a bond between two like atoms of a non-metal or metalloid to those atoms.", "Electrons between the atoms, as in an electride, count as an atom's unless the density has a maximum there.", "The values leave out spin–orbit coupling.", "The remaining notes are on the crystal's structure and ground state.", "r²SCAN can give a metal moments that are too large, or that the real one lacks, and can choose the wrong order."], "values": {"mean_charges_e": {"Mn": 0.92, "Ni": 0.27, "Pt": -0.5}, "mean_basin_volumes_Å3": {"Mn": 9.6, "Ni": 10.5, "Pt": 16.7}}, "structure": {"cell": {"a": 7.923, "c": 3.772}, "sites": [["Mn", "2a", 0, 0, 0], ["Ni", "8h", 0.336, 0.336, 0], ["Pt", "8i", 0.3213, 0, 0]], "relaxed_in": "r²SCAN", "starting_structure": "a calculated one from the Alexandria database"}, "ground_state": {"method": "r²SCAN", "program": "our DFT code", "energy_above_hull_meV_per_atom": 34, "magnetic_order": "ferromagnetic"}, "run_times": {"this_property": ["Our DFT code, r²SCAN single point with Bader charges (9 atoms, 1,029 k-points, spin-polarised): 46 s on 16 vCPUs (AMD EPYC)."]}}